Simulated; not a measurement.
{"formula": "C8H7ClO3", "space_group": "P2_1", "property": "orbital make-up of the electronic states", "method": {"name": "r²SCAN+rVV10, with Löwdin's projections of the states", "program": "our DFT code", "known_error": "In our tests on 61 crystals, our DFT code and VASP agreed within 0.05 eV on a centre and 1 point on a share nine times in ten, but another choice of orbitals often changes a share by 10 to 60% of itself, and typically moves a centre by 0.1 eV, or by 0.3 for an early metal's d and 0.7 for a metal's p."}, "notes": ["Our DFT code projects the states on free atoms' orbitals, made orthogonal by Löwdin's method, and our own script averages over energy, so counts and shares are approximate.", "A shell's centre is the mean energy of the middle 80% of its filled states, over all its element's atoms, and its marks are the means around their 10% and 90% points. Its count includes its share of the bonds, so a formally empty shell has one too.", "What a shell has below the lowest energy that is counted, as in the 2s bands of N, O and F, is left out, so its count can be short.", "Energies are from the valence-band top, and states are counted down to −12 eV. A shell may have gaps between its marks, so its centre is a mean and needn't be a level. Weight in a distant band can pull a mark far out, and the centre too.", "The shares of the highest filled and the lowest empty state are means over any states that are degenerate with them. Those within 0.3 eV can differ, since a flatter band nearby can outweigh that state.", "The rest of the states lies in shells that aren't named, such as most elements' outer s, or in no orbital, as between the atoms.", "The remaining notes are on the crystal's structure and ground state.", "In a crystal of molecules, the gap in r²SCAN+rVV10 was typically 35 to 45% narrower than by G₀W₀ in our tests."], "values": {"filled_shells": {"C 2p": {"electrons_per_atom": 2.6, "centre_eV": -4.61, "lower_mark_eV": -9.0, "upper_mark_eV": -0.6}, "H 1s": {"electrons_per_atom": 0.6, "centre_eV": -5.73, "lower_mark_eV": -9.8, "upper_mark_eV": -2.7}, "O 2p": {"electrons_per_atom": 4.6, "centre_eV": -4.21, "lower_mark_eV": -8.6, "upper_mark_eV": -1.3}, "Cl 3p": {"electrons_per_atom": 5.1, "centre_eV": -2.89, "lower_mark_eV": -6.1, "upper_mark_eV": -1.0}}, "shares_within_0.3_eV_of_the_valence_band_top_percent": {"C 2p": 77, "Cl 3p": 20, "O 2p": 2, "the rest": 1}, "shares_within_0.3_eV_of_the_conduction_band_bottom_percent": {"C 2p": 75, "O 2p": 14, "H 1s": 2, "Cl 3p": 1, "the rest": 8}, "shares_of_the_highest_filled_state_percent": {"C 2p": 80, "Cl 3p": 16, "O 2p": 3, "the rest": 1}, "shares_of_the_lowest_empty_state_percent": {"C 2p": 72, "O 2p": 19, "H 1s": 1, "Cl 3p": 1, "the rest": 8}}, "structure": {"cell": {"a": 7.918, "b": 7.4, "c": 13.789, "beta": 106.46}, "sites": [["C", "2a", 0.0447, 0, 0.4325], ["C", "2a", 0.0722, 0.5317, 0.8333], ["C", "2a", 0.0827, 0.6614, 0.9075], ["C", "2a", 0.0975, 0.4358, 0.6599], ["C", "2a", 0.1093, 0.5734, 0.7429], ["C", "2a", 0.1274, 0.8373, 0.8906], ["C", "2a", 0.1571, 0.7508, 0.7285], ["C", "2a", 0.1651, 0.8823, 0.8011], ["C", "2a", 0.3398, 0.5726, 0.4153], ["C", "2a", 0.358, 0.1472, 0.2051], ["C", "2a", 0.3659, 0.1928, 0.1087], ["C", "2a", 0.377, 0.28, 0.2782], ["C", "2a", 0.3936, 0.3708, 0.0857], ["C", "2a", 0.4069, 0.4597, 0.2575], ["C", "2a", 0.4159, 0.5014, 0.1605], ["C", "2a", 0.4474, 0.5981, 0.3411], ["H", "2a", 0.0581, 0.3052, 0.683], ["H", "2a", 0.054, 0.6248, 0.9772], ["H", "2a", 0.1058, 0.5542, 0.422], ["H", "2a", 0.1326, 0.9386, 0.9481], ["H", "2a", 0.188, 0.7862, 0.659], ["H", "2a", 0.2001, 1.0196, 0.7878], ["H", "2a", 0.2828, 0.5022, 0.5916], ["H", "2a", 0.2898, 0.0168, 0.4932], ["H", "2a", 0.3166, 0.2089, 0.6141], ["H", "2a", 0.3365, 0.0084, 0.2232], ["H", "2a", 0.3516, 0.0902, 0.0508], ["H", "2a", 0.372, 0.2428, 0.3535], ["H", "2a", 0.401, 0.4086, 0.0112], ["H", "2a", 0.4136, 0.7333, 0.309], ["O", "2a", 0.0099, 0.0829, 0.5014], ["O", "2a", 0.1708, 0.5555, 0.3698], ["O", "2a", 0.2051, 0.9678, 0.4289], ["O", "2a", 0.2599, 0.4115, 0.6384], ["O", "2a", 0.371, 0.091, 0.6063], ["O", "2a", 0.4052, 0.5726, 0.5067], ["Cl", "2a", 0.0057, 0.3145, 0.8553], ["Cl", "2a", 0.4685, 0.72, 0.132]], "relaxed_in": "r²SCAN+rVV10", "starting_structure": "a measured one from the Crystallography Open Database"}, "ground_state": {"method": "r²SCAN+rVV10", "program": "our DFT code", "energy_above_hull_meV_per_atom": 232, "magnetic_order": "none"}, "run_times": {"this_property": ["Our DFT code, r²SCAN+rVV10 single point with density of states (76 atoms, 48 k-points, 320-point k-mesh for the density of states): 9.8 min on 16 vCPUs (Intel Xeon)."]}}